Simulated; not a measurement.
{"formula": "Au2Sn2Sb", "space_group": "Cc", "property": "Mössbauer parameters", "of": {"nucleus": "197Au"}, "method": {"name": "r²SCAN+rVV10", "program": "dft", "known_error": "Those of linear gold(I) were 11 to 38% too small, and those of square-planar gold(III) up to 1.9 mm/s off, most of all where the measured one is near zero."}, "notes": ["Spin–orbit coupling is left out, which can move the gradients at and beside Au, Sn and Sb. In our tests it moved some heavy elements' by next to nothing, and Bi's in Bi₂Se₃ by over half.", "Where the asymmetry is near 1, the signs and Vzz's axis say little.", "The line was fitted to shifts from −1.47 to +2.45 mm/s, so one outside that range may be further off."], "structure": {"cell": {"a": 11.238, "b": 7.472, "c": 6.881, "beta": 121.25}, "sites": [["Au", "4a", 0, 0.2417, 0], ["Au", "4a", 0.1757, 0.2542, 0.7851], ["Sn", "4a", 0.0796, 0.4255, 0.3864], ["Sn", "4a", 0.4174, 0.4241, 0.0745], ["Sb", "4a", 0.2623, 0.0688, 0.2065]], "relaxed_in": "r²SCAN+rVV10", "starting_structure": "a calculated one from the Alexandria database"}, "values": {"sites": {"Au1": {"isomer_shift_mm_per_s": null, "quadrupole_splitting_mm_per_s": 0.42, "Vzz_1e21_V_per_m2": 3.61, "asymmetry": 0.83, "Vzz_axis": "at 72° to its shortest bond (to Sn)"}, "Au2": {"isomer_shift_mm_per_s": null, "quadrupole_splitting_mm_per_s": -0.81, "Vzz_1e21_V_per_m2": -7.41, "asymmetry": 0.45, "Vzz_axis": "at 58° to its shortest bond (to Sn)"}}}, "ground_state": {"method": "r²SCAN+rVV10", "program": "dft", "energy_above_hull_meV_per_atom": 94, "magnetic_order": "none"}, "notes_on_the_results": {"notes": ["The parameters are for atoms at rest. Velocities are for the γ ray of 77.3 keV. The splitting has the sign of eQVzz, for the ground level's tabulated quadrupole moment Q of +547 mb (Stone, IAEA, INDC(NDS)-0833, 2021). A site's number counts its element's sites in the structure's order.", "At Au1 the isomer shift comes out as +3.14 mm/s.", "At Au2 the isomer shift comes out as +3.26 mm/s.", "By Löwdin's projections in the DFT code, Au1's d orbitals hold 9.58 electrons, and dxy + dx²−y² − (dxz + dyz)/2 − dz² is −0.04, with z along the axis of Vzz; Au2's d orbitals hold 9.58 electrons, and dxy + dx²−y² − (dxz + dyz)/2 − dz² is +0.03, with z along the axis of Vzz. These counts move charge from anions to cations, so they compare only between sites with like neighbours, and to about 0.03 electron. A positive imbalance makes Vzz more positive, but uneven p orbitals, which aren't counted, often outweigh it.", "The isomer shift is against a source in Pt, from the density at the nucleus by a straight line that is fitted to the measured shifts of 12 sites. It misses those by nearly a fifth of their range, so the shift isn't given as a value."]}, "run_times": {"this_property": ["r²SCAN+rVV10 single point with electric field gradients (10 atoms, 1,584 k-points): 72 s on 16 vCPUs (Intel Xeon).", "r²SCAN+rVV10 single point with electric field gradients on a coarser k-mesh as a check (10 atoms, 825 k-points): 90 s on 16 vCPUs (Intel Xeon).", "r²SCAN+rVV10 single point (10 atoms, 392 k-points): 53 s on 16 vCPUs (Intel Xeon).", "Together these used 57 vCPU-minutes."]}}